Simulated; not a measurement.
{"formula": "U3Ni2P4", "space_group": "C2/m", "property": "magnetic ground state among collinear orders", "method": {"name": "r²SCAN", "program": "dft", "known_error": "On compounds of Ce, Yb and the actinides in our tests, it told rightly whether a magnet has a net moment or is an antiferromagnet in 29 of 41, and gave moments to 30 of 43 that have no magnetic order. Its competing phases and elements may have used any of our builds. Put on one zero, their energies agreed within 0.13 meV per atom in nine of ten, but about one magnetic run in fifty ended in another state."}, "notes": ["The moments are spins alone, and a site's is that within a sphere whose radius is about 0.4 of its atom's shortest bond.", "A label such as U1 counts that element's sites, in the structure's order.", "The values with spin–orbit coupling rest on a further run, with no atom moved and the spins started along c. All the others leave it out. A small change in an actinide's spin doesn't show that the coupling matters little.", "The polarisation is averaged over about 0.1 eV.", "Moments that are too large can reverse the polarisation's sign, as they do in iron.", "A partly filled 5f shell has several states in r²SCAN, and a calculation can end in one that is up to 0.1 eV per atom above the lowest, with another gap and another ranking of the magnetic orders. In our tests, r²SCAN's volumes for metals with moments on uranium ran from 4% too small to 7% too large.", "The moments on uranium are the spins alone, without the orbital moment, which opposes the spin and is usually as large or larger. The real moments on uranium, and their order, may be quite different, and in many such metals they vanish.", "In our tests r²SCAN made most magnetic metals' net moments too large, a few by over half. A weak moment can be several times too large, and even a large one may not be real.", "DFT can miss strong correlation in the 5f bands of uranium, so the real states at the Fermi level may be quite different."], "caution": "Some of these results are doubtful; see the notes after them.", "structure": {"cell": {"a": 12.371, "b": 3.764, "c": 8.223, "beta": 122.8}, "sites": [["U", "2a", 0, 0, 0], ["U", "4i", 0.3813, 0, 0.2868], ["Ni", "4i", 0.3148, 0, 0.6239], ["P", "4i", 0.0937, 0, 0.3971], ["P", "4i", 0.3139, 0, 0.8971]], "relaxed_in": "r²SCAN", "starting_structure": "a calculated one from the Alexandria database"}, "values": {"magnetic_order": "ferromagnetic", "kind_of_order_is_decided_in_this_method": false, "net_moment_μB_per_formula_unit": 6.54, "magnetisation_T": 0.47, "site_moments_μB": {"U1": 1.81, "U2": 2.09, "Ni": -0.17, "P1": -0.07, "P2": -0.09}, "spin_polarisation_at_fermi_level_percent": 50, "with_spin_orbit": {"sizes_of_spin_moments_μB": {"U": {"from": 1.65, "to": 1.93}, "Ni": 0.13}, "net_spin_moment_μB_per_formula_unit": 6.2}, "without_it_on_the_same_k_points": {"sizes_of_spin_moments_μB": {"U": {"from": 1.81, "to": 2.09}, "Ni": 0.17}, "net_spin_moment_μB_per_formula_unit": 6.55}, "list_of_orders": [{"order": "parallel spins", "energy_meV_per_magnetic_atom": 0}, {"order": "spins opposed in none of the U2–U2 pairs at 3.12 Å, none of the U1–U2 pairs at 3.87 Å and all at 3.97 Å", "energy_meV_per_magnetic_atom": 4.0}, {"order": "spins opposed in all of the U2–U2 pairs at 3.12 Å, none of the U1–U2 pairs at 3.87 Å and none at 3.97 Å", "energy_meV_per_magnetic_atom": 16.1}]}, "ground_state": {"method": "r²SCAN", "program": "dft", "energy_above_hull_meV_per_atom": 86}, "notes_on_the_results": {"notes": ["By their coarse meshes of k-points, the list's energies can be several meV off.", "The magnetic order is undecided, since the lowest states are too close to rank with confidence. One of them has opposed spins and no net moment, and the values are for another.", "This is the lowest state found from 15 collinear starts. The list's distances and energies, per U, are from rougher runs with fewer k-points, on the structure relaxed from parallel spins. With the two compared states relaxed and with the full k-points, the best other state lies 0.7 meV per U higher. The list leaves out further states, from +25 up."]}}